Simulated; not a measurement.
{"formula": "Ca3LaAu4", "space_group": "Im-3m", "property": "plasma frequency and Fermi velocity", "method": {"name": "r²SCAN", "program": "The DFT code and BoltzTraP2 26.3.1", "known_error": "In our tests on 28 metals, its plasma frequencies missed the measured ones by 13% in the median and were mostly too high, most of all in the magnets Fe and FeSn, at 1.7 and 2.6 times the measured."}, "notes": ["BoltzTraP2 interpolated the bands from 56 irreducible k-points. The sums over the Fermi surface are at 300 K, without spin–orbit coupling. The plasma frequency is Drude's, unscreened. All electrons are taken to have one mean free path λ, which isn't calculated. Correlations that make electrons heavier are left out."], "structure": {"cell": {"a": 7.299}, "sites": [["Ca", "6b", 0, 0.5, 0.5], ["La", "2a", 0, 0, 0], ["Au", "8c", 0.25, 0.25, 0.25]], "relaxed_in": "r²SCAN", "starting_structure": "a calculated one from the Alexandria database"}, "values": {"plasma_frequency_eV": 5.35, "rms_fermi_velocity_1e5_m_per_s": 6.28, "resistivity_times_mean_free_path_1e-16_ohm_m2": 11.4}, "ground_state": {"method": "r²SCAN", "program": "dft", "energy_above_hull_meV_per_atom": 37, "magnetic_order": "none"}, "notes_on_the_results": {"notes": ["On their own k-mesh, these sums have 0.68 states per eV and atom at the Fermi level."]}, "run_times": {"this_property": ["r²SCAN single point with band energies, 2 runs (8 atoms, 7×7×7 k-mesh): 12 s (bands at 29 k-points) and 17 s (bands at 56 k-points) on 4 vCPUs (AMD EPYC).", "r²SCAN single point with band energies (8 atoms, 7×7×7 k-mesh, bands at 320 k-points): 16 s on 16 vCPUs (AMD EPYC).", "BoltzTraP2, band interpolation and Boltzmann transport, 2 runs (8 atoms, 6 bands): 7 s (29 irreducible k-points) and 8 s (56 irreducible k-points) on 4 vCPUs (AMD EPYC).", "Together these used 7.2 vCPU-minutes."]}}